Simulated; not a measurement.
{"formula": "YIrGe2", "space_group": "Immm", "property": "vacancy", "of": {"defect": "Y vacancy", "site": ["Y", "4i", 0, 0, 0.2058], "charge": 0}, "method": {"name": "r²SCAN supercell, relaxed in a fixed cell", "program": "dft", "known_error": "In 25 pure metals the vacancy's energy was 0.3 eV from the measured one on average and up to 1.1 eV off; no alloy or metallic compound was checked, and of magnetic compounds only two oxides, whose O vacancies were 0.3 and 0.9 eV too high."}, "notes": ["It is in a supercell of 48 atoms that repeats every 9.4 Å.", "In the compound the chemical potential of Y is at most its element's, and wherever it is lower, the vacancy costs less by as much.", "An element's sites are numbered in the order in which the structure lists them.", "The values leave out spin–orbit coupling."], "values": {"formation_energy_with_its_atom_put_in_its_element_eV": 4.02, "the_same_with_no_atom_moved_eV": 4.58, "element_as": "hcp Y (space group P6_3/mmc, ferromagnetic in r²SCAN, unlike the real metal; the moments lower that metal by about 40 meV per Y atom)", "change_of_net_moment_muB": 0.0}, "structure": {"cell": {"a": 4.267, "b": 8.836, "c": 16.075}, "sites": [["Y", "4g", 0, 0.2396, 0], ["Y", "4i", 0, 0, 0.2058], ["Ir", "8l", 0, 0.2485, 0.3546], ["Ge", "4i", 0, 0, 0.4224], ["Ge", "4j", 0.5, 0, 0.0767], ["Ge", "8l", 0, 0.346, 0.201]], "relaxed_in": "r²SCAN", "starting_structure": "a calculated one from the Materials Project"}, "ground_state": {"method": "r²SCAN", "program": "dft", "energy_above_hull_meV_per_atom": 0, "magnetic_order": "none"}, "notes_on_the_results": {"notes": ["Of the sites that DFT relaxed, the cheapest is Y2.", "Relaxing moves the nearest atoms: 9 Ge by 0.04 to 0.17 Å inwards; 6 Ir by 0.04 Å outwards on average.", "A learned potential (PET-OMat) gave DFT its first guesses, and found no other low minimum by pushing the atoms around this vacancy. Also relaxed: Y1, 0.83 eV higher (its largest move is Ge's 0.07 Å). That comparison is only on the relaxation's coarser k-points."]}, "run_times": {"this_property": ["The learned potential PET-OMat, relaxations of a supercell with a vacancy (47 atoms, 2 defect positions): 51 s on 16 vCPUs (AMD EPYC).", "r²SCAN relaxation in a fixed cell, 3 runs (3×3×3 k-mesh): from 68 s (47 atoms, 5 steps) to 77 s (47 atoms, 6 steps) on 16 vCPUs (AMD EPYC), summing to 3.7 min.", "r²SCAN single point, 8 runs: from 42 s (47 atoms, 3×3×3 k-mesh) to 3.2 min (47 atoms, 160 k-points) on 16 vCPUs (AMD EPYC), summing to 13 min.", "r²SCAN single point (16 atoms, 81 k-points): 28 s on 4 vCPUs (AMD EPYC).", "Together these used 4.6 vCPU-hours.", "Its runs, timed or not, include those on the perfect crystal, but not any shared ones behind its element's energy."]}}